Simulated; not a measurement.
{"formula": "Cu4I2BrCl", "space_group": "I-42m", "property": "band gap", "method": {"name": "HSE06, without phonons or spin–orbit coupling, but for the values that name the coupling", "program": "dft", "known_error": "In our tests on 80 compounds of Cu or Ag, HSE06 missed the measured gap by 0.35 eV on average, and was usually too narrow."}, "notes": ["The change that spin–orbit coupling makes to the gap is from HSE06 made self-consistent with it.", "The remaining notes are on the crystal's structure and ground state.", "r²SCAN binds monovalent Cu in halides too weakly against divalent Cu and the metal, by 0.3 to 0.5 eV for each Cu atom in our tests against measurement. So it makes the real CuCl, CuBr and CuI unstable, and halides with less Cu too stable."], "values": {"band_gap_eV": 2.33, "gap_type": "direct", "valence_top_at": "Γ", "conduction_bottom_at": "Γ", "least_direct_gap_eV": 2.33, "band_gap_with_spin_orbit_eV": 2.18, "least_direct_gap_with_spin_orbit_eV": 2.18}, "structure": {"cell": {"a": 5.826, "c": 11.335}, "sites": [["Cu", "8i", 0.2398, 0.2398, 0.3865], ["I", "4d", 0, 0.5, 0.25], ["Br", "2a", 0, 0, 0], ["Cl", "2b", 0, 0, 0.5]], "relaxed_in": "r²SCAN", "starting_structure": "a calculated one from the Alexandria database"}, "ground_state": {"method": "r²SCAN", "program": "dft", "energy_above_hull_meV_per_atom": 53, "band_gap_eV": 1.19, "band_gap_with_spin_orbit_eV": 1.11, "magnetic_order": "none"}, "run_times": {"this_property": ["HSE06 single point with band energies (8 atoms, 75 k-points, bands at 2 k-points): 19 s on 16 vCPUs (Intel Xeon).", "HSE06 single point (8 atoms, 16 k-points): 7 s on 16 vCPUs (Intel Xeon).", "HSE06+SOC single point (8 atoms, 16 k-points): 42 s on 16 vCPUs (Intel Xeon).", "Together these used 18 vCPU-minutes."]}}